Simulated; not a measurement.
{"material": "amorphous SiO₂/largely crystalline HfO₂ with an oxide layer of 50% Al and 50% Zr", "family": "dipole layers between amorphous silica and largely crystalline hafnia", "design": {"dopant": "Al", "codopant": "Zr", "share": 50}, "added_cations_1e14_per_cm2": {"Al": 3.63, "Zr": 3.63}, "method": "Learned potentials made this structure. NEP89 quenched the two films, and PET-MAD relaxed them, and then, with every mass set to 25 u, melted the middle of the stack at 5000 K, held it at 3200 K for 4.5 ps, cooled it to 1400 K in 9 ps and then to 100 K, and relaxed it. r²SCAN at 500 eV (PAW, Γ point, dipole correction) then relaxed it for up to 12 steps, towards 0.12 eV/Å. Atoms tagged 0 stayed where the potentials put them, and those tagged 2 moved as one body. The undoped stacks' and crystalline oxides' values were calculated beforehand in the DFT code, with the same PAW files. A threshold shift is the vacuum step of a blank, which is the same stack with a layer of HfO₂, less this stack's.", "check_against_measurements": "This method missed its check: for six elements, differences between mean shifts were 0.32 V off, where 0.25 was allowed and predicting no change gives 0.44. That supports a large change's direction, and not its size. The other quantities are unchecked. Measured with Al alone, in other stacks: +40 mV for each 10¹⁴/cm² (Suarez-Segovia et al., IEEE Electron Device Letters), and +0.12 V for 0.56 nm of its oxide (Zheng et al., IEEE Transactions on Electron Devices, 2022). No measured shift was compared for Zr.", "limits": "There is no silicon channel, gate metal or fixed charge, and the layer was put at the interface by hand. The potentials have no explicit long-range electrostatics. PET-MAD's energies favour large dipoles more than r²SCAN's do, so it probably exaggerates differences between layers. The slab's free faces can set its gap. The melt's height is fixed by an assumed volume for each oxide, which the added thickness mostly repeats.", "note": "This is one small glass. Its step scatters from glass to glass by 0.6 to 1.2 V, depending on the layer, so only the mean of many is a prediction. A state's shares are as the DFT code divides it among the atoms, and another division would give other shares.", "zero_of_the_shifts": "The blank only adds HfO₂ to HfO₂, which should shift nothing, yet its vacuum step lies 0.26 ± 0.05 V from that of the stack with no layer, for an unknown cause. So the zero of these shifts is unsure by about that much, and those from the blank were mostly more negative than the measured ones.", "threshold_shift_of_all_cells_V": {"mean": 0.092, "standard_error": 0.076, "cells": 128, "mean_from_the_stack_with_no_layer": 0.357}, "r2SCAN": {"vacuum_step_hafnia_less_silica_eV": -2.003, "slab_gap_eV": 4.24, "highest_filled_state_shares": {"O": 0.95, "Si": 0.03, "Hf": 0.01, "Al": 0.01, "Zr": 0.01}, "lowest_empty_state_shares": {"O": 0.39, "Si": 0.0, "Hf": 0.61, "Al": 0.0, "Zr": 0.0}, "threshold_shift_V": 0.987, "largest_force_left_eV_per_angstrom": 0.098, "dopants": {"Al": {"effective_coordination_number": 4.28, "oxygen_bond_angstrom": 1.785, "share_of_its_oxygens_on_Si": 0.17, "share_of_its_oxygens_on_Hf": 0.67}, "Zr": {"effective_coordination_number": 4.78, "oxygen_bond_angstrom": 2.042, "share_of_its_oxygens_on_Si": 0.28, "share_of_its_oxygens_on_Hf": 0.61}}, "Si_O_Si_bridges": 44, "oxygens_on_one_Si": 8, "O_O_bonds": 0}, "structure_from_the_learned_potentials": {"cell_angstrom": [10.5, 10.5, 29.0], "elements": "O Si O O O Si Si Si Si O O Si O O O O Si O O O O O O Si O Si O O O O O Si O O O O Si O O Si O O Si O Si Si O O O Si Si Si Si O Si Si O Si O O O Si Si O O O O O O O O O O Hf O O O Hf Hf Hf O O O Hf O O O O Hf Hf Hf Hf O Hf Hf O O O O O Hf Hf O O O Hf Hf Hf O O O O O O O Hf O O O O O O O Hf O O Hf Hf Hf O O Hf O O O O Hf O O O O O O Hf Al O Zr O O Zr O O Zr O O O O Al Al O Al O O Zr O O", "tags": "1001110111111100000110001101011101111010101110000101000111010000011100012222111221212111111121221122212122212222111211122112121221112211221122121111111111111111111111", "positions_angstrom": [[3.663, 8.853, 14.602], [4.524, 10.298, 5.96], [1.972, 4.996, 6.506], [3.15, 0.14, 9.615], [4.532, 5.277, 10.78], [6.445, 4.881, 14.063], [3.104, 3.962, 7.077], [9.6, 6.068, 12.038], [5.635, 9.488, 11.297], [0.91, 8.738, 10.376], [8.725, 7.094, 12.92], [0.953, 9.7, 11.734], [4.546, 0.156, 11.75], [7.202, 3.431, 10.706], [4.598, 0.019, 7.598], [3.506, 0.895, 5.297], [0.924, 6.164, 6.972], [7.426, 4.479, 6.354], [9.435, 8.549, 8.67], [3.037, 5.837, 13.416], [7.128, 9.947, 11.786], [1.912, 10.171, 6.902], [0.801, 6.593, 8.541], [9.848, 1.529, 6.305], [1.625, 8.888, 12.912], [0.72, 3.248, 15.053], [3.828, 8.836, 5.736], [8.507, 1.755, 12.147], [4.62, 3.964, 6.41], [3.824, 1.592, 14.821], [3.612, 2.575, 10.602], [0.012, 7.647, 9.536], [3.237, 8.404, 8.255], [9.064, 4.514, 12.085], [7.56, 5.624, 14.979], [9.197, 6.836, 16.513], [3.291, 0.976, 10.978], [7.57, 10.186, 7.554], [0.562, 6.028, 12.712], [2.565, 8.672, 6.781], [9.869, 10.061, 12.059], [9.697, 3.078, 6.711], [7.992, 3.285, 12.109], [5.335, 7.896, 11.648], [5.666, 6.301, 11.358], [2.15, 1.126, 6.18], [9.974, 0.565, 7.618], [9.91, 5.659, 6.588], [6.497, 2.114, 6.941], [3.408, 4.212, 10.211], [7.138, 0.727, 6.37], [8.532, 0.269, 11.472], [8.919, 4.444, 7.06], [8.658, 4.427, 8.678], [4.135, 9.626, 8.883], [7.282, 4.584, 9.576], [5.496, 9.35, 9.682], [1.834, 5.03, 12.722], [6.092, 4.233, 8.556], [1.818, 0.63, 11.618], [2.488, 2.455, 7.076], [8.942, 10.105, 8.436], [6.124, 3.7, 7.012], [1.508, 7.546, 6.298], [8.492, 1.073, 5.525], [6.936, 6.01, 10.343], [8.674, 0.328, 9.862], [9.713, 6.66, 10.539], [3.309, 4.565, 8.542], [6.03, 0.002, 5.424], [0.724, 1.404, 5.448], [2.121, 4.588, 11.157], [3.67, 2.556, 21.885], [5.42, 3.673, 22.166], [0.173, 5.083, 21.684], [5.413, 5.044, 23.635], [3.214, 6.751, 18.572], [7.068, 0.271, 19.674], [7.228, 5.327, 19.492], [7.172, 1.09, 23.276], [7.17, 10.333, 21.694], [0.281, 1.305, 17.799], [1.918, 10.293, 23.648], [3.779, 10.493, 15.964], [7.167, 7.807, 21.876], [5.395, 9.216, 19.937], [1.857, 9.155, 19.859], [7.127, 7.02, 18.24], [1.821, 8.085, 17.714], [3.521, 0.017, 19.462], [0.017, 5.179, 19.631], [1.86, 2.662, 18.28], [3.658, 5.084, 21.684], [8.97, 2.538, 18.219], [8.923, 3.671, 22.169], [8.916, 5.046, 23.636], [1.926, 3.338, 16.207], [5.102, 1.217, 19.644], [8.925, 10.294, 23.646], [5.42, 10.294, 23.649], [5.417, 8.924, 22.176], [3.773, 5.137, 19.591], [3.667, 10.332, 21.692], [5.634, 10.244, 16.367], [0.172, 2.556, 21.887], [3.663, 6.335, 23.27], [1.92, 3.674, 22.172], [0.187, 0.002, 19.546], [0.171, 10.334, 21.688], [0.166, 7.808, 21.88], [5.424, 2.236, 23.695], [1.912, 7.487, 23.699], [8.863, 3.901, 20.059], [5.396, 6.355, 19.799], [9.044, 1.154, 19.76], [3.671, 1.087, 23.276], [5.537, 3.906, 19.908], [9.062, 9.122, 20.091], [5.596, 2.658, 16.836], [1.922, 2.236, 23.703], [5.418, 7.484, 23.698], [3.718, 3.712, 18.143], [3.234, 1.203, 17.622], [7.165, 6.337, 23.265], [8.001, 4.431, 17.706], [7.162, 5.082, 21.68], [5.2, 7.765, 18.349], [8.918, 8.924, 22.172], [0.172, 1.085, 23.276], [10.456, 8.762, 14.862], [5.036, 7.028, 16.495], [8.953, 7.88, 18.464], [7.174, 2.557, 21.882], [8.913, 7.486, 23.696], [7.091, 2.052, 18.737], [1.915, 4.173, 19.988], [1.916, 8.924, 22.173], [3.665, 7.807, 21.885], [1.884, 1.286, 19.829], [0.144, 3.818, 18.19], [1.916, 5.044, 23.646], [8.921, 2.237, 23.702], [8.521, 1.275, 16.623], [0.166, 6.338, 23.269], [1.744, 8.688, 14.631], [7.544, 9.621, 18.09], [4.063, 3.198, 15.865], [9.93, 4.114, 15.508], [1.426, 3.751, 13.666], [8.761, 7.78, 14.776], [8.189, 9.588, 15.359], [1.763, 9.849, 16.064], [3.955, 6.895, 14.887], [6.013, 5.926, 12.904], [0.315, 1.67, 14.918], [7.016, 3.514, 13.401], [3.633, 9.167, 17.871], [8.707, 5.123, 16.242], [5.404, 2.633, 18.582], [8.882, 6.422, 19.906], [7.288, 0.001, 16.55], [2.132, 7.243, 15.831], [0.462, 6.831, 18.573], [10.224, 0.128, 15.979], [5.045, 4.711, 14.882], [10.453, 9.257, 17.815]]}, "structure_after_r2SCAN": {"cell_angstrom": [10.5, 10.5, 29.0], "elements": "O Si O O O Si Si Si Si O O Si O O O O Si O O O O O O Si O Si O O O O O Si O O O O Si O O Si O O Si O Si Si O O O Si Si Si Si O Si Si O Si O O O Si Si O O O O O O O O O O Hf O O O Hf Hf Hf O O O Hf O O O O Hf Hf Hf Hf O Hf Hf O O O O O Hf Hf O O O Hf Hf Hf O O O O O O O Hf O O O O O O O Hf O O Hf Hf Hf O O Hf O O O O Hf O O O O O O Hf Al O Zr O O Zr O O Zr O O O O Al Al O Al O O Zr O O", "tags": "1001110111111100000110001101011101111010101110000101000111010000011100012222111221212111111121221122212122212222111211122112121221112211221122121111111111111111111111", "positions_angstrom": [[3.81, 8.473, 14.4], [4.524, 10.298, 5.96], [1.972, 4.996, 6.506], [3.163, 0.144, 9.615], [4.524, 5.208, 10.808], [6.484, 4.649, 13.989], [3.104, 3.962, 7.077], [9.612, 5.884, 11.939], [5.659, 9.404, 11.287], [0.956, 8.73, 10.312], [8.64, 6.814, 12.82], [1.014, 9.616, 11.709], [4.582, 0.083, 11.74], [7.248, 3.185, 10.56], [4.598, 0.019, 7.598], [3.506, 0.895, 5.297], [0.924, 6.164, 6.972], [7.426, 4.479, 6.354], [9.435, 8.549, 8.67], [3.027, 5.54, 13.35], [7.164, 9.831, 11.765], [1.912, 10.171, 6.902], [0.801, 6.593, 8.541], [9.848, 1.529, 6.305], [1.724, 8.735, 12.81], [0.823, 2.814, 14.894], [3.828, 8.836, 5.736], [8.586, 1.605, 12.15], [4.62, 3.964, 6.41], [3.938, 1.19, 14.654], [3.645, 2.531, 10.633], [0.025, 7.649, 9.518], [3.237, 8.404, 8.255], [9.114, 4.321, 11.879], [7.677, 5.261, 14.889], [9.38, 6.358, 16.409], [3.321, 0.929, 11.003], [7.57, 10.186, 7.554], [0.515, 5.792, 12.752], [2.565, 8.672, 6.781], [9.914, 9.902, 12.057], [9.697, 3.078, 6.711], [8.041, 3.102, 11.961], [5.383, 7.802, 11.634], [5.669, 6.202, 11.404], [2.15, 1.126, 6.18], [9.974, 0.565, 7.618], [9.91, 5.659, 6.588], [6.497, 2.114, 6.941], [3.408, 4.155, 10.194], [7.138, 0.727, 6.37], [8.583, 0.126, 11.474], [8.919, 4.444, 7.06], [8.658, 4.427, 8.678], [4.135, 9.626, 8.883], [7.295, 4.473, 9.579], [5.486, 9.291, 9.676], [1.794, 4.787, 12.665], [6.092, 4.233, 8.556], [1.855, 0.56, 11.646], [2.488, 2.455, 7.076], [8.942, 10.105, 8.436], [6.124, 3.7, 7.012], [1.508, 7.546, 6.298], [8.492, 1.073, 5.525], [6.978, 5.823, 10.481], [8.703, 0.284, 9.877], [9.78, 6.628, 10.528], [3.309, 4.565, 8.542], [6.03, 0.002, 5.424], [0.724, 1.404, 5.448], [2.066, 4.491, 11.071], [3.85, 2.086, 21.703], [5.6, 3.203, 21.984], [0.354, 4.613, 21.502], [5.594, 4.574, 23.453], [3.416, 6.305, 18.387], [7.241, -0.188, 19.496], [7.397, 4.876, 19.331], [7.353, 0.62, 23.094], [7.351, 9.864, 21.512], [0.46, 0.857, 17.632], [2.099, 9.824, 23.466], [3.946, 10.081, 15.779], [7.348, 7.337, 21.695], [5.579, 8.759, 19.774], [2.037, 8.704, 19.679], [7.302, 6.575, 18.104], [2.007, 7.645, 17.56], [3.69, -0.419, 19.286], [0.2, 4.726, 19.458], [2.018, 2.214, 18.111], [3.839, 4.614, 21.502], [9.137, 2.089, 18.044], [9.104, 3.202, 21.987], [9.097, 4.577, 23.454], [2.039, 2.898, 16.036], [5.272, 0.766, 19.465], [9.106, 9.824, 23.464], [5.601, 9.825, 23.467], [5.598, 8.455, 21.994], [3.95, 4.68, 19.407], [3.847, 9.862, 21.51], [5.814, 9.866, 16.116], [0.353, 2.087, 21.705], [3.844, 5.865, 23.088], [2.101, 3.204, 21.991], [0.352, -0.449, 19.37], [0.352, 9.865, 21.506], [0.347, 7.339, 21.698], [5.604, 1.767, 23.513], [2.093, 7.017, 23.517], [9.041, 3.442, 19.885], [5.568, 5.888, 19.632], [9.215, 0.705, 19.583], [3.852, 0.618, 23.094], [5.709, 3.439, 19.717], [9.227, 8.675, 19.915], [5.747, 2.233, 16.639], [2.103, 1.767, 23.521], [5.598, 7.015, 23.516], [3.879, 3.271, 17.952], [3.406, 0.774, 17.457], [7.346, 5.868, 23.083], [8.13, 3.973, 17.555], [7.343, 4.613, 21.498], [5.378, 7.322, 18.194], [9.099, 8.455, 21.99], [0.353, 0.616, 23.094], [10.639, 8.275, 14.75], [5.263, 6.712, 16.302], [9.138, 7.41, 18.304], [7.355, 2.088, 21.7], [9.094, 7.017, 23.514], [7.255, 1.575, 18.53], [2.094, 3.716, 19.81], [2.096, 8.455, 21.991], [3.846, 7.338, 21.704], [2.049, 0.837, 19.664], [0.305, 3.374, 18.018], [2.097, 4.575, 23.464], [9.102, 1.768, 23.52], [8.704, 0.843, 16.454], [0.347, 5.869, 23.087], [1.911, 8.287, 14.476], [7.684, 9.179, 17.907], [4.184, 2.778, 15.714], [10.008, 3.625, 15.381], [1.441, 3.43, 13.511], [8.926, 7.358, 14.686], [8.401, 9.166, 15.243], [1.931, 9.441, 15.915], [4.15, 6.535, 14.714], [5.914, 5.847, 13.009], [0.468, 1.229, 14.734], [6.997, 3.364, 13.181], [3.825, 8.744, 17.7], [8.835, 4.681, 16.107], [5.58, 2.174, 18.388], [9.066, 5.958, 19.734], [7.455, -0.405, 16.381], [2.332, 6.855, 15.702], [0.663, 6.388, 18.44], [10.402, -0.314, 15.818], [5.113, 4.37, 14.813], [10.617, 8.809, 17.653]]}, "run_times": ["melt and quench of 2 cells with the learned potential PET-MAD, 64 runs (166 atoms): 2,160 to 4,729 s each on 4 vCPUs (Intel Xeon).", "r²SCAN relaxation, 128 runs (166 atoms): 83 to 837 s each on 16 vCPUs (AMD EPYC, Intel Xeon).", "HSE06 single point, 4 runs (166 atoms): 379 to 714 s each on 16 vCPUs (AMD EPYC, Intel Xeon)."]}